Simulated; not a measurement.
{"formula": "Sr6CoRu2O12", "space_group": "C2/m", "property": "lattice thermal conductivity", "of": {"temperature_K": 300}, "method": {"name": "the phonons' Boltzmann equation with three-phonon, four-phonon and isotope scattering but none by spins, and wave-like tunnelling between branches, on forces from r²SCAN+U", "program": "The DFT code, phono3py 4.13 and FourPhonon 1.3, with our own scripts for the force constants", "known_error": "In our test of r²SCAN near 300 K on 44 crystals that are bonded in three dimensions, it lay typically 13% above single crystals' measured values and 50% above polycrystals', and one in ten was off by a factor of 2. None of those was a metal or a magnet, or held hydrogen."}, "notes": ["The crystal is taken as perfectly ordered, and any mixing of its elements on one kind of site, as in a solid solution, would usually lower the conductivity, and greatly if their masses differ widely.", "The conductivity is a mean over directions, for the perfect lattice as it is at 0 K, whether or not that survives to this temperature.", "The force constants were fitted to the forces in 36 randomly displaced supercells, with Born charges found by perturbation theory with PBEsol+U, on the crystal as relaxed in that, with a U of 3.32 eV on Co and 3.5 eV on Ru.", "The forces are those of the antiferromagnetic state that was calculated, at 0 K. Heat that the spins carry is left out, and so is their scattering of phonons. That scattering would lower the lattice's part, above all where the spins are disordered. In our test at 300 K, MnF₂, MnO and MnTe, and NiO and Fe₂O₃ with a U, came out at 0.7 to 1.4 times their measured conductivities, but Cr₂O₃ at 3.4 times.", "The strongest bonds set the cubic forces' share, which says little of a loosely held atom.", "The carriers' medians are weighted by the heat that each mode carries, and that of the free path needn't be the product of the other two. These medians follow whichever modes still carry the heat, so more scattering can raise them.", "Branches are counted from the lowest at each wavevector.", "The phonons' mesh has 294 wavevectors, and a listed mode's share of the heat is that of all its equivalent wavevectors together. The modes nearest Γ also stand for the longer waves that the mesh misses, so their shares, and those of the lowest frequencies, depend on the mesh. The four-phonon rates are sampled at random, so the lifetime and share of a mode that is scattered mostly that way can be far off.", "Tunnelling between branches is in the conductivity, and is left out of the shares of the heat and of the medians.", "This cell is nearly made up of copies of a smaller one, whose branches it folds together, so tunnelling's share isn't settled. In our test, on structures that a learned potential relaxed and with its forces, practically pure MgO, Si and AlN in cells of 16 to 64 atoms got 11 to 25% less conductivity than in their own cells, and up to 22% of it counted as tunnelling, against under 1%.", "An element's sites are numbered in the order in which the structure lists them.", "The heat capacity and the diffusivity too are the vibrations' alone.", "Wavevectors q are in the reciprocal axes of the conventional cell.", "The remaining notes are on the crystal's structure and ground state.", "r²SCAN+U can choose the wrong magnetic order, or give one to a crystal that really has none."], "caution": "The crystal's structure or ground state is in some doubt; see the notes after the results.", "structure": {"cell": {"a": 16.597, "b": 5.543, "c": 6.872, "beta": 113.74}, "sites": [["Sr", "4i", 0.1128, 0, 0.7102], ["Sr", "4i", 0.208, 0, 0.2898], ["Sr", "4i", 0.4515, 0, 0.7124], ["Co", "2a", 0, 0, 0], ["Ru", "4i", 0.3337, 0, 0.0008], ["O", "4e", 0.25, 0.25, 0], ["O", "4i", 0.0559, 0, 0.3296], ["O", "4i", 0.2806, 0, 0.6825], ["O", "4i", 0.3858, 0, 0.3172], ["O", "8j", 0.0865, 0.2584, -0.0001]], "relaxed_in": "r²SCAN+U (U = 2.3 eV on Co)", "starting_structure": "a guess, made by putting other elements into another crystal's structure, and relaxing or resizing it with learned potentials"}, "values": {"conductivity_W_per_m_K": 3.1, "conductivity_by_axis_W_per_m_K": {"a": 2.9, "b": 3.4, "c": 3.1}, "isotopically_pure_conductivity_W_per_m_K": 3.1, "conductivity_in_100_nm_grains_W_per_m_K": 2.4, "conductivity_by_axis_within_one_100_nm_grain_W_per_m_K": {"a": 2.2, "b": 2.7, "c": 2.2}, "frequency_below_which_heat_is_carried_in_100_nm_grains_cm-1": {"50%": 69, "90%": 341}, "percent_of_heat_by_the_lowest_three_branches_in_100_nm_grains": 59, "lattice_thermal_diffusivity_mm2_per_s": 1.2, "isochoric_heat_capacity_MJ_per_m3_K": 2.49, "heat_carriers": {"median_free_path_nm": 26, "median_speed_km_per_s": 3.1, "median_lifetime_ps": 8.5, "percent_of_heat_capacity_that_carries_half_the_heat": 0.57}, "frequency_below_which_heat_is_carried_cm-1": {"50%": 55, "90%": 228}, "percent_of_heat_by_frequency_cm-1": {"0 to 100": 74, "100 to 200": 14, "200 to 300": 4, "300 to 400": 2, "400 to 500": 1, "500 to 600": 3, "over 600": 3}, "percent_of_heat_by_branch": {"1": 22, "2": 31, "3": 17, "4": 1, "5": 2, "6": 1, "7 to 63": 26}, "modes_that_carry_the_most_heat": [{"branch": 3, "at": "q = (0, 0, 1/7)", "equivalent_wavevectors": 2, "frequency_cm-1": 49, "speed_km_per_s": 6.3, "lifetime_ps": 15, "percent_of_heat": 3.6}, {"branch": 3, "at": "q = (1/3, 0, −1/7)", "equivalent_wavevectors": 2, "frequency_cm-1": 49, "speed_km_per_s": 5.9, "lifetime_ps": 15, "percent_of_heat": 3.3}, {"branch": 1, "at": "q = (0, 0, 1/7)", "equivalent_wavevectors": 2, "frequency_cm-1": 25, "speed_km_per_s": 3.2, "lifetime_ps": 48, "percent_of_heat": 3.0}, {"branch": 2, "at": "q = (0, 0, 1/7)", "equivalent_wavevectors": 2, "frequency_cm-1": 26, "speed_km_per_s": 3.3, "lifetime_ps": 43, "percent_of_heat": 2.9}, {"branch": 1, "at": "q = (0, 1/7, 0)", "equivalent_wavevectors": 2, "frequency_cm-1": 29, "speed_km_per_s": 3.3, "lifetime_ps": 34, "percent_of_heat": 2.9}, {"branch": 3, "at": "q = (1/3, 0, 0)", "equivalent_wavevectors": 2, "frequency_cm-1": 44, "speed_km_per_s": 5.8, "lifetime_ps": 14, "percent_of_heat": 2.8}, {"branch": 2, "at": "q = (1/3, 0, 0)", "equivalent_wavevectors": 2, "frequency_cm-1": 26, "speed_km_per_s": 3.4, "lifetime_ps": 36, "percent_of_heat": 2.5}, {"branch": 3, "at": "q = (0, 1/7, 0)", "equivalent_wavevectors": 2, "frequency_cm-1": 50, "speed_km_per_s": 5.5, "lifetime_ps": 10.0, "percent_of_heat": 2.5}], "heat_capacity_weighted_anharmonic_linewidth_percent_of_frequency": 3.1, "cubic_forces_at_classical_thermal_displacements_percent_of_harmonic": 16, "four_phonon_percent_of_heat_carrying_phonons_scattering": 17, "tunnelling_percent_of_conductivity": null}, "ground_state": {"method": "r²SCAN+U", "program": "dft", "energy_above_hull_meV_per_atom": 0, "magnetic_order": "antiferromagnetic"}, "notes_on_the_results": {"notes": ["The conductivity would be 26% higher without four-phonon scattering, and unchanged in the relaxation-time approximation.", "Our own correction for the longest sound waves, which phono3py's mesh samples poorly, gives 15% of the conductivity.", "The grains' walls are taken to scatter every phonon. The conductivity in grains includes 0.48 W/(m K) of tunnelling, which was calculated again with the walls' scattering added to the modes' widths. The values by axis within one grain include tunnelling.", "Tunnelling isn't calculated again for the mean values without four-phonon scattering and with one isotope of each element, but is held at 0.48 W/(m K).", "By the fitted force constants, the lowest optical mode at Γ is 79 cm⁻¹, with 56% of its kinetic energy on Sr (29% on Sr2 and 26% on Sr1) and 34% on O (10% on O4); and the lowest mode of the waves that double the cell, at the zone-boundary point q = (1, 0, 0), is 62 cm⁻¹, moving the atoms mostly along b, with 59% of its kinetic energy on Sr (41% on Sr3 and 14% on Sr1) and 35% on O (11% on O2 and 10% on O3). A mode can be low because its atoms are heavy, so these shares needn't show which atom is held most loosely.", "A separate calculation of its harmonic spectrum, by frozen waves, found no imaginary mode at its own wavevectors.", "The remaining notes are on the crystal's structure and ground state.", "The crystal has moments on Ru, which has no U, and in our tests on such compounds the gap in r²SCAN+U was typically a third of HSE06's.", "The ground state leaves out spin–orbit coupling, which is strong on Ru, and can change or remove the moments, and with them the order and any gap."]}, "run_times": {"this_property": ["Drawing of randomly displaced supercells: 3 s on 4 vCPUs (Intel Xeon).", "r²SCAN+U single point, 40 runs (spin-polarised): from 1.9 min (126 atoms, 4 k-points) to 22 min (210 atoms, 6 k-points) on 16 vCPUs, summing to 5.2 h.", "PBEsol+U single point, 4 runs (42 atoms, spin-polarised): from 14 s (24 k-points) to 50 s (120 k-points) on 16 vCPUs (AMD EPYC), summing to 1.9 min.", "PBEsol+U search for the lowest filling of the orbitals (42 atoms, 9 k-points, spin-polarised, light settings): 18 min on 4 vCPUs (AMD EPYC).", "PBEsol+U relaxation (42 atoms, 36 k-points, spin-polarised, 6 steps): 52 s on 16 vCPUs (AMD EPYC).", "PBEsol+U single point with band energies, 2 runs (42 atoms, 80 k-points, spin-polarised): 47 s (bands at 34 k-points) and 89 s (bands at 90 k-points) on 16 vCPUs (AMD EPYC).", "PBEsol+U DFPT permittivity and Born charges with their ground state (42 atoms, 36 k-points, further k-points of its own for the field's response, spin-polarised): 11 min on 16 vCPUs (Intel Xeon).", "phono3py and FourPhonon, phonon Boltzmann transport with three-phonon scattering and randomly sampled four-phonon processes, after a fit of force constants to given forces (21 atoms, 294 three-phonon q-points): 6.7 min on 16 vCPUs (AMD EPYC).", "Together these used 91 vCPU-hours."]}}